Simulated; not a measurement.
{"formula": "Yb2Pt", "space_group": "Pnma", "property": "optical response and colour of a metal", "method": {"name": "r²SCAN", "program": "dft", "known_error": "In our tests on 21 metals, its reflectance near 633 nm missed the measured one by 4 percentage points in the median, but by 19 to 28 in copper, TiN and AuAl₂, and in an earlier test by 38 in VN."}, "notes": ["The spectrum is that of independent particles, without local fields or spin–orbit coupling. The free electrons' damping isn't calculated, but taken as 0.1 eV. The transitions between bands are smeared by 0.1 eV, and their lifetimes, which would smooth peaks and dips, are left out.", "A reflectance is a flat surface's at normal incidence, and the colour is that of its mirror reflection in daylight. They and ε are means over polarisations. The film is free-standing and has that mean ε, and the sunlight is AM1.5G. The sphere is far smaller than the wavelength, and a value for a range is a mean over photon energy. The dip is the lowest clear local minimum from 390 to 750 nm, and its place is only rough.", "Correlation, which makes the electrons of a narrow f band heavier, is left out, so the real plasma energies are probably lower. r²SCAN misplaces the f levels of Yb, so the transitions from or to them are unreliable.", "The lowest plasmon is taken as the first energy at which ε₁ rises through zero with an ε₂ under 2, or under 5 if that zero is sharp. The strongest peak of energy loss can lie far higher. Over 8 eV ε₁ often grazes zero, so the plasmon can be many eV wide, and another zero could have counted. Its energy hasn't been tested against measurement.", "The remaining notes are on the crystal's structure and ground state.", "r²SCAN binds trivalent Yb too weakly, by about 0.6 eV for each Yb atom beyond its usual error, and divalent YbCl₂ by 0.4, in our tests against measurement. It also puts Yb's filled 4f levels too high, which narrows the gap of a compound of divalent Yb or closes it."], "caution": "The crystal's structure or ground state is in some doubt; see the notes after the results.", "structure": {"cell": {"a": 7.504, "b": 4.369, "c": 8.92}, "sites": [["Yb", "4c", 0.0236, 0.25, 0.1674], ["Yb", "4c", 0.1447, 0.25, 0.5694], ["Pt", "4c", 0.2555, 0.25, 0.8801]], "relaxed_in": "r²SCAN", "starting_structure": "a calculated one from the Materials Project"}, "values": {"unscreened_plasma_energy_of_free_electrons_eV": 1.87, "least_unscreened_plasma_energy_over_polarisations_eV": 1.76, "polarisation_of_plasmon_and_onset": "along c", "lowest_plasmon_eV": 12.03, "interband_onset_eV": null, "reflectance_percent": {"450 nm": 55, "550 nm": 60, "633 nm": 56, "650 nm": 56}, "permittivity_at_633_nm": {"ε1": -1.2, "ε2": 22}, "dip_in_reflectance": {"wavelength_nm": 740, "reflectance_percent": 54}, "interband_ε2": {"0.5 eV": 67, "0.75 eV": 53, "1 eV": 28, "1.25 eV": 26, "1.5 eV": 24, "2 eV": 22, "3 eV": 6.3, "5 eV": 5.3}, "plasmonic_quality_−ε1/ε2_at_633_nm": 0.05, "colour_CIELAB": {"L*": 81, "a*": -4, "b*": 4, "C*": 6}, "sunlight_absorbed_by_an_opaque_piece_percent": 43, "daylight_through_a_10_nm_film_percent": 24, "width_of_hyperbolic_range_eV": 0.0, "absorption_of_a_small_sphere_in_water_um2_per_um3": {"400 to 700 nm": 24, "700 to 1350 nm": 5.6}, "mean_interband_ε2_from_800_to_2500_nm": 37}, "ground_state": {"method": "r²SCAN", "program": "dft", "energy_above_hull_meV_per_atom": 0, "magnetic_order": "none"}, "notes_on_the_results": {"notes": ["The free electrons' plasma energy is 1.87 eV (1.9 along a, 1.8 along b and 2.0 along c). The plasmon is given for light polarised along c, where the crystal conducts best. That polarisation's ε₁ first rises through zero at 0.17 eV, but with an ε₂ of 126 that is too damped to count as a plasmon. The lowest zero that is sharp, or has little loss, is the plasmon at 12.03 eV. By axis, the lowest plasmons are: none under 8 eV (a zero at 0.18 eV is too damped) along a, 3.28 eV (a zero at 0.11 eV is too damped) along b and none under 8 eV (a zero at 0.17 eV is too damped) along c.", "Up to 8 eV, the mean ε₂ of the transitions between bands has local peaks of 8.2 at 3.8 eV and 6.8 at 5.5 eV. For light polarised along c, the ε₂ of the transitions between bands is already over 1 at 0.3 eV, the lowest energy that is looked at, so no onset is given. A clear window, in which it stays under 1 just above the plasmon, is looked for only where the plasmon lies under 5 eV.", "At 633 nm, by axis, ε is 2.0 + 20i along a, −2.1 + 24i along b and −3.4 + 22i along c. Depending on the polarisation, it reflects 53% along a, 58% along b and 58% along c, a contrast of 6 points by the unrounded values.", "Between 0.5 and 5 eV, a small sphere of it in water absorbs with its most prominent peak at 3.15 eV, where its cross-section for each volume is 55 μm² per μm³ and ε is −2.1 + 4.6i for the polarisation that absorbs most. The sphere's plasmon needs ε₁ near −3.5 and a small ε₂.", "From 3.79 eV to 4.30 eV, ε₁ is negative for one polarisation and positive for another, and that is the widest of several such stretches. But to count as hyperbolic it has to be larger in size than ε₂ in both, and no such range is 0.05 eV wide. Within that stretch it comes nearest at 3.97 eV, where ε is −0.22 + 7.6i along a, −0.76 + 6.8i along b and 0.92 + 7.9i along c.", "The remaining notes are on the crystal's structure and ground state.", "Spin–orbit coupling takes the ground state's density of states at the Fermi level from 0.68 to 3.90 per eV per atom. So large a change may come from a sharp peak, and is then unreliable."]}, "run_times": {"this_property": ["r²SCAN single point with independent-particle optics (12 atoms, 216 k-points, 108-point k-mesh for the optics, 276 bands, k·p interpolation between the k-points): 7.0 min on 4 vCPUs (AMD EPYC)."]}}